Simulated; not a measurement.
{"material": "Pt(001) on Zr-ended CaZrO₃(010) (orthorhombic perovskite structure)", "family": "metal films on oxides and halides", "design": {"metal": "Pt(001)", "substrate": "CaZrO3(010):Zr"}, "interface": "Pt(001) on Zr-ended CaZrO₃(010) (orthorhombic perovskite structure)", "metal_structure": "fcc", "model": "A clean film on a clean face, at 0 K. It is strained to a common cell with at least six of its atoms to a layer, and never to a smaller one or a multiple of that, even where the two lattices match, so it usually meets the face at many different sites. The work of adhesion is the work to part them, or twice the metal's surface energy if that is less. The contact angle follows from it by the Young–Dupré equation.", "method": "r²SCAN+rVV10 with PAW at 450 eV, in the DFT code. The learned potential PET-MAD searched for the face's reconstruction and the film's placing, and DFT relaxed the lowest that it found, with the ceramic's lower half held and the film's outer layers rigid. There is no dipole correction. Each material's crystal and surface energy, and an insulator's band edges, were calculated once beforehand, and aren't among this design's timed runs.", "check_against_measurements": {"summary": "The work of adhesion was compared with published wetting, mostly read at second hand (Harding 1970, Ogino 1973, Li 1992, Gladkikh 2015, and others). Nearly all is of liquid drops, whose works were divided by 0.78, the median ratio of the liquids' measured tensions to the calculated surface energies. On 46 pairs, changes were 0.73 J/m² off, against 0.84 for predicting none, but changes of substrate alone were no better than predicting none, and Fe, Co and Ni on silica came out about 1 J/m² too low. So the least change is supported only for a change of metal. A single contact angle, fitted to all pairs, does better, at 0.60. Pairs that reacted in the laboratory were left out, though some are allowed here, such as Ti on MgO. The angle was not scored, and the height and the barrier are unchecked. Three pairs that were found later, on Y₂O₃ and BaTiO₃, were missed by 0.4 to 0.6 J/m², and leave those figures nearly as they are. Only 16 of the listed crystals were compared, so the rest are unchecked, as are films of Sb, Bi and compounds.", "properties": {"work of adhesion": {"bar": "missed, with an error in a change of 0.73 J/m² where at most 0.45 was allowed, and 73% of signs right where 80% were needed", "least_change_taken_as_resolved": "0.8 J/m²"}}, "failed": {"a work of adhesion's change between two substrates": "an error in a change of 0.68 J/m², against a bar of 0.45 and 0.60 for predicting no change"}}, "known_limit": "The work to part is the strained film's, while the metal's surface energy is the unstrained one. The contact angle, the cap on the work of adhesion and any interface energy therefore mix the two, and may be biased where the strain changes the film's area by over 5%, as it does in this cell. The size of that bias wasn't calculated.", "warnings": ["This face's ending names its highest atoms, or an ionic crystal's highest cation, which needn't make up its whole outer plane."], "caution": "Some of these results are doubtful; see the notes after them.", "work_of_adhesion_J_per_m2": 1.88, "work_to_part_J_per_m2": 1.88, "work_to_part_before_sides_relax_J_per_m2": 2.44, "work_to_part_by_PET_MAD_J_per_m2": 1.29, "given_back_as_sides_relax_J_per_m2": {"film": 0.16, "ceramic": 0.4}, "contact_angle_degrees": 104, "metal_surface_energy_J_per_m2": 2.5, "ceramic_surface_energy_mean_of_both_faces_J_per_m2": 1.48, "first_layer_above_highest_ceramic_atom_angstrom": 2.07, "first_layer_to_nearest_ceramic_atom": {"Pt–Ca": {"least_angstrom": 4.32, "mean_angstrom": 4.74, "film_atoms": 9, "film_atoms_near_the_least": 4, "near_means_within_angstrom": 0.35}, "Pt–O": {"least_angstrom": 2.09, "mean_angstrom": 2.74, "film_atoms": 9, "film_atoms_near_the_least": 4, "near_means_within_angstrom": 0.35}, "Pt–Zr": {"least_angstrom": 2.82, "mean_angstrom": 3.01, "film_atoms": 9, "film_atoms_near_the_least": 7, "near_means_within_angstrom": 0.35}}, "in_the_top_angstrom_of_a_cell_of_the_bare_face": "4 O and 2 Zr", "area_angstrom2": 64.1, "film_principal_strains": [-0.0226, -0.055], "angle_as_laid_between_film_shortest_in_plane_bond_and_face_shortest_repeat_degrees": 46.0, "k_mesh": [3, 3, 1], "electron_barrier_with_HSE06_edges_eV": 3.0, "ceramic_HSE06_gap_on_its_mesh_eV": 5.66, "barrier_range_over_the_middle_atoms_eV": 0.11, "barrier_definition": "The bulk's HSE06 conduction edge, lined up on the electrostatic potential at the slab's middle atoms, less the slab's r²SCAN+rVV10 Fermi level. The range is the span of those atoms' line-ups. That span is between single sites of a thin, relaxed slab, and isn't the mean's error. In 173 test designs the innermost atoms alone moved the mean by at most about 0.25 eV.", "bulk_HSE06_and_r2SCAN_edges_seconds_on_16_CPUs": 69, "crystals": ["CaZrO₃ is indexed in Pnma, with a = 5.755 Å, b = 7.991 Å, c = 5.565 Å, as DFT relaxed it. It started from the Crystallography Open Database's entry 1532747, which PET-MAD relaxed first."], "structure_relaxed_by_PET_MAD": {"cell_angstrom": [[5.565, 5.755, 0.0], [-5.565, 5.755, 0.0], [0.0, 0.0, 33.744]], "elements": ["Ca", "Ca", "Ca", "Ca", "O", "O", "O", "O", "O", "O", "O", "O", "Zr", "Zr", "Zr", "Zr", "O", "O", "O", "O", "Ca", "Ca", "Ca", "Ca", "O", "O", "O", "O", "O", "O", "O", "O", "Zr", "Zr", "Zr", "Zr", "O", "O", "O", "O", "Ca", "Ca", "Ca", "Ca", "O", "O", "O", "O", "O", "O", "O", "O", "Zr", "Zr", "Zr", "Zr", "O", "O", "O", "O", "Ca", "Ca", "Ca", "Ca", "O", "O", "O", "O", "O", "O", "O", "O", "Zr", "Zr", "Zr", "Zr", "O", "O", "O", "O", "Pt", "Pt", "Pt", "Pt", "Pt", "Pt", "Pt", "Pt", "Pt", "Pt", "Pt", "Pt", "Pt", "Pt", "Pt", "Pt", "Pt", "Pt", "Pt", "Pt", "Pt", "Pt", "Pt", "Pt", "Pt", "Pt", "Pt", "Pt", "Pt", "Pt", "Pt", "Pt", "Pt", "Pt", "Pt", "Pt"], "positions_angstrom": [[-2.648, 6.112, 5.663], [2.917, 6.112, 5.663], [-0.135, 3.235, 5.663], [-0.135, 8.99, 5.663], [-2.242, 8.337, 5.5], [-2.242, 2.582, 5.5], [5.023, 5.46, 5.5], [-0.542, 5.46, 5.5], [1.742, 4.65, 7.01], [-3.823, 4.65, 7.01], [1.04, 1.773, 7.01], [1.04, 7.528, 7.01], [2.763, 2.894, 7.43], [2.763, 8.65, 7.43], [-5.546, 5.772, 7.43], [0.019, 5.772, 7.43], [-1.744, 6.832, 7.862], [3.821, 6.832, 7.862], [-1.04, 9.709, 7.862], [-1.039, 3.954, 7.862], [2.85, 5.451, 9.476], [-2.714, 5.451, 9.476], [-0.068, 8.329, 9.476], [-0.068, 2.574, 9.476], [2.183, 3.121, 9.471], [2.183, 8.876, 9.471], [-4.966, 5.999, 9.471], [0.599, 5.999, 9.471], [-1.097, 9.783, 11.0], [-1.097, 4.028, 11.0], [-1.686, 6.906, 11.0], [3.879, 6.906, 11.0], [-5.562, 5.753, 11.458], [0.003, 5.753, 11.458], [2.779, 2.876, 11.458], [2.779, 8.631, 11.458], [1.096, 1.729, 11.929], [1.096, 7.484, 11.929], [1.687, 4.607, 11.929], [-3.878, 4.607, 11.929], [-2.856, 6.054, 13.497], [2.708, 6.051, 13.492], [0.075, 3.179, 13.497], [0.066, 8.924, 13.489], [-2.192, 8.391, 13.469], [-2.178, 2.63, 13.46], [4.964, 5.501, 13.461], [-0.598, 5.517, 13.465], [1.677, 4.591, 15.016], [-3.884, 4.584, 15.022], [1.1, 1.707, 15.018], [1.106, 7.466, 15.003], [2.784, 2.878, 15.484], [-2.772, 2.874, 15.472], [-0.011, -0.006, 15.467], [-0.011, 5.763, 15.474], [-1.719, 6.87, 15.892], [3.856, 6.868, 15.886], [-1.079, 9.748, 15.9], [-1.063, 3.994, 15.884], [2.853, 5.49, 17.509], [-2.738, 5.463, 17.521], [-0.044, 8.382, 17.535], [-0.083, 2.586, 17.516], [2.167, 3.142, 17.5], [2.24, 8.831, 17.492], [-5.008, 5.962, 17.481], [0.6, 6.031, 17.487], [-1.214, 9.917, 18.894], [-1.157, 4.157, 18.87], [-1.626, 7.053, 18.868], [3.963, 7.018, 18.921], [-5.606, 5.722, 19.468], [-0.049, 5.74, 19.434], [2.81, 2.853, 19.47], [2.815, 8.607, 19.506], [1.043, 1.782, 19.744], [0.964, 7.694, 19.765], [1.694, 4.712, 19.834], [-3.736, 4.75, 19.651], [-0.581, 10.772, 22.169], [0.58, 8.149, 21.787], [-2.566, 12.612, 22.161], [-2.229, 8.629, 22.189], [-1.136, 6.124, 21.986], [-4.245, 10.415, 21.892], [0.856, 13.181, 21.81], [2.064, 10.539, 21.719], [-1.168, 14.893, 21.925], [-0.606, 12.746, 24.124], [1.292, 10.847, 24.193], [2.939, 8.804, 24.135], [-2.409, 10.705, 24.21], [-0.437, 8.818, 24.183], [1.189, 6.759, 24.14], [-4.253, 8.795, 24.144], [-2.39, 6.89, 24.258], [-0.619, 4.84, 24.235], [-0.556, 10.741, 26.282], [1.298, 8.823, 26.282], [-2.411, 12.66, 26.282], [-2.411, 8.823, 26.282], [-0.556, 6.904, 26.282], [-4.266, 10.741, 26.282], [1.298, 12.66, 26.282], [3.153, 10.741, 26.282], [-0.556, 14.578, 26.282], [-0.556, 12.66, 28.244], [1.298, 10.741, 28.244], [3.153, 8.823, 28.244], [-2.411, 10.741, 28.244], [-0.556, 8.823, 28.244], [1.298, 6.904, 28.244], [-4.266, 8.823, 28.244], [-2.411, 6.904, 28.244], [-0.556, 4.986, 28.244]]}, "structure_relaxed_by_DFT": {"cell_angstrom": [[5.565, 5.755, 0.0], [-5.565, 5.755, 0.0], [0.0, 0.0, 33.744]], "elements": ["Ca", "Ca", "Ca", "Ca", "O", "O", "O", "O", "O", "O", "O", "O", "Zr", "Zr", "Zr", "Zr", "O", "O", "O", "O", "Ca", "Ca", "Ca", "Ca", "O", "O", "O", "O", "O", "O", "O", "O", "Zr", "Zr", "Zr", "Zr", "O", "O", "O", "O", "Ca", "Ca", "Ca", "Ca", "O", "O", "O", "O", "O", "O", "O", "O", "Zr", "Zr", "Zr", "Zr", "O", "O", "O", "O", "Ca", "Ca", "Ca", "Ca", "O", "O", "O", "O", "O", "O", "O", "O", "Zr", "Zr", "Zr", "Zr", "O", "O", "O", "O", "Pt", "Pt", "Pt", "Pt", "Pt", "Pt", "Pt", "Pt", "Pt", "Pt", "Pt", "Pt", "Pt", "Pt", "Pt", "Pt", "Pt", "Pt", "Pt", "Pt", "Pt", "Pt", "Pt", "Pt", "Pt", "Pt", "Pt", "Pt", "Pt", "Pt", "Pt", "Pt", "Pt", "Pt", "Pt", "Pt"], "positions_angstrom": [[-2.648, 6.112, 5.663], [2.917, 6.112, 5.663], [-0.135, 3.235, 5.663], [-0.135, 8.99, 5.663], [-2.242, 8.337, 5.5], [-2.242, 2.582, 5.5], [5.023, 5.46, 5.5], [-0.542, 5.46, 5.5], [1.742, 4.65, 7.01], [-3.823, 4.65, 7.01], [1.04, 1.773, 7.01], [1.04, 7.528, 7.01], [2.763, 2.894, 7.43], [2.763, 8.65, 7.43], [-5.546, 5.772, 7.43], [0.019, 5.772, 7.43], [-1.744, 6.832, 7.862], [3.821, 6.832, 7.862], [-1.04, 9.709, 7.862], [-1.039, 3.954, 7.862], [2.85, 5.451, 9.476], [-2.714, 5.451, 9.476], [-0.068, 8.329, 9.476], [-0.068, 2.574, 9.476], [2.183, 3.121, 9.471], [2.183, 8.876, 9.471], [-4.966, 5.999, 9.471], [0.599, 5.999, 9.471], [-1.097, 9.783, 11.0], [-1.097, 4.028, 11.0], [-1.686, 6.906, 11.0], [3.879, 6.906, 11.0], [-5.562, 5.753, 11.458], [0.003, 5.753, 11.458], [2.779, 2.876, 11.458], [2.779, 8.631, 11.458], [1.096, 1.729, 11.929], [1.096, 7.484, 11.929], [1.687, 4.607, 11.929], [-3.878, 4.607, 11.929], [-2.865, 6.058, 13.465], [2.701, 6.058, 13.467], [0.078, 3.182, 13.468], [0.071, 8.929, 13.459], [-2.191, 8.397, 13.478], [-2.176, 2.639, 13.466], [4.956, 5.508, 13.465], [-0.606, 5.524, 13.472], [1.681, 4.616, 15.023], [-3.883, 4.609, 15.018], [1.091, 1.731, 15.016], [1.09, 7.49, 15.007], [2.781, 2.884, 15.462], [-2.777, 2.885, 15.45], [-0.014, 0.005, 15.443], [-0.019, 5.769, 15.452], [-1.7, 6.908, 15.924], [3.87, 6.902, 15.893], [-1.107, 9.786, 15.918], [-1.091, 4.029, 15.906], [2.868, 5.485, 17.446], [-2.737, 5.454, 17.49], [-0.067, 8.373, 17.487], [-0.108, 2.582, 17.48], [2.138, 3.146, 17.497], [2.214, 8.828, 17.475], [-4.999, 5.979, 17.468], [0.62, 6.024, 17.48], [-1.216, 9.91, 18.873], [-1.16, 4.136, 18.876], [-1.64, 7.038, 18.865], [3.938, 7.006, 18.905], [-5.606, 5.724, 19.416], [-0.04, 5.746, 19.381], [2.789, 2.867, 19.418], [2.782, 8.6, 19.454], [1.029, 1.79, 19.754], [0.943, 7.688, 19.75], [1.68, 4.705, 19.866], [-3.755, 4.741, 19.622], [-0.619, 10.789, 22.151], [0.534, 8.191, 21.758], [-2.578, 12.656, 22.142], [-2.301, 8.658, 22.2], [-1.194, 6.16, 21.918], [-4.322, 10.468, 21.93], [0.782, 13.202, 21.826], [2.0, 10.578, 21.711], [-1.239, 14.959, 21.827], [-0.549, 12.658, 24.133], [1.343, 10.74, 24.171], [3.09, 8.786, 24.144], [-2.426, 10.702, 24.164], [-0.469, 8.797, 24.142], [1.252, 6.824, 24.151], [-4.26, 8.777, 24.156], [-2.404, 6.855, 24.221], [-0.548, 4.898, 24.144], [-0.535, 10.708, 26.227], [1.32, 8.79, 26.227], [-2.39, 12.626, 26.227], [-2.39, 8.79, 26.227], [-0.535, 6.871, 26.227], [-4.245, 10.708, 26.227], [1.32, 12.626, 26.227], [3.175, 10.708, 26.227], [-0.535, 14.545, 26.227], [-0.535, 12.626, 28.19], [1.32, 10.708, 28.19], [3.175, 8.79, 28.19], [-2.39, 10.708, 28.19], [-0.535, 8.79, 28.19], [1.32, 6.871, 28.19], [-4.245, 8.79, 28.19], [-2.39, 6.871, 28.19], [-0.535, 4.953, 28.19]]}, "notes_on_the_results": {"warnings": ["The first layer's atoms have moved sideways against one another by 0.6 Å in rms, so that layer has turned or rearranged under the rest of the film, and the results are for that structure. In PET-MAD this placing takes 1.29 J/m² to part, against a median of 1.29 for all 16."]}, "run_times": ["search of a film's placings with PET-MAD (116 atoms): 195 s on 16 vCPUs (AMD EPYC).", "r²SCAN+rVV10 relaxation of a slab, 5 runs (36 to 116 atoms): 44 to 476 s each on 16 vCPUs (AMD EPYC, Intel Xeon).", "r²SCAN+rVV10 levels of a slab (116 atoms): 150 s on 16 vCPUs (Intel Xeon)."]}